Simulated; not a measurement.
{"formula": "RhPd3", "space_group": "Pm-3m", "property": "Bader charges", "method": {"name": "r²SCAN, with Bader's analysis of the density", "program": "our DFT code", "known_error": "In our tests on over 100 crystals, our DFT code's and VASP's mean charges of an element differed by 0.01 e in the median, and by about 0.3 e at most, in perchlorates, where our DFT code's match a calculation with all the electrons."}, "notes": ["A Bader charge is not an oxidation state: in a salt it's usually smaller, and in an alloy it also counts how the atoms share the space.", "Our own script averages the atoms' charges, and gives any maximum of the density on a bond between two like atoms of a non-metal or metalloid to those atoms.", "Electrons between the atoms, as in an electride, count as an atom's unless the density has a maximum there.", "The remaining notes are on the crystal's structure and ground state.", "r²SCAN can give a metal moments that are too large, or that the real one lacks, and can choose the wrong order."], "caution": "The crystal's structure or ground state is in some doubt; see the notes after the results.", "structure": {"cell": {"a": 3.894}, "sites": [["Rh", "1a", 0, 0, 0], ["Pd", "3c", 0, 0.5, 0.5]], "relaxed_in": "r²SCAN", "starting_structure": "a calculated one from the Alexandria database"}, "values": {"mean_charges_e": {"Rh": 0.1, "Pd": -0.03}, "mean_basin_volumes_Å3": {"Rh": 14.9, "Pd": 14.7}}, "ground_state": {"method": "r²SCAN", "program": "our DFT code", "energy_above_hull_meV_per_atom": 83, "magnetic_order": "ferromagnetic"}, "notes_on_the_results": {"notes": ["The remaining notes are on the crystal's structure and ground state.", "Another structure of this formula, one from the Materials Project in space group I4/mmm, lies 25 meV per atom below the crystal.", "The ground state leaves out spin–orbit coupling, which is strong on Rh, and can change or remove the moments, and with them the order and any gap."]}, "run_times": {"this_property": ["Our DFT code, r²SCAN single point with Bader charges (4 atoms, 3,456 k-points, spin-polarised): 49 s on 4 vCPUs (Intel Xeon)."]}}